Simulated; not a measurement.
{"formula": "NaSb(SO4)2", "space_group": "C2/m", "property": "band gap", "method": {"name": "HSE06, without phonons or spin–orbit coupling, but for the values that name the coupling", "program": "dft", "known_error": "In our tests on crystals other than halides to which it gave 4 to 6 eV, HSE06 missed 14 measured band gaps by 0.4 eV on average, nearly always too narrow, and 28 edges of absorption by as much, either way."}, "notes": ["HSE06's band edges were sought on its k-mesh, at points where the ground state's bands lie at or near their edges, and where its own levels pointed to a narrower gap. So a place that symmetry doesn't fix is usually taken from those bands, and is only rough.", "The change that spin–orbit coupling makes to the gap is from HSE06 made self-consistent with it.", "Coordinates of k are in the reciprocal axes of the conventional cell."], "structure": {"cell": {"a": 8.294, "b": 5.401, "c": 7.469, "beta": 89.96}, "sites": [["Na", "2a", 0, 0, 0], ["Sb", "2c", 0, 0, 0.5], ["S", "4i", 0.3614, 0, 0.2605], ["O", "4i", 0.2619, 0, 0.1031], ["O", "4i", 0.2684, 0, 0.4323], ["O", "8j", 0.0323, 0.2748, 0.7363]], "relaxed_in": "r²SCAN", "starting_structure": "a calculated one, made by putting other elements into a structure from the Materials Project or the Crystallography Open Database and relaxing it with the learned potential PET-OMat"}, "values": {"band_gap_eV": 4.76, "gap_type": "indirect", "valence_top_at": "near k = (0.02, 0.42, 0.5)", "conduction_bottom_at": "zone-boundary point k = (0.5, 0.5, 0)", "least_direct_gap_eV": 4.84, "least_direct_gap_at": "near k = (0.06, 0.43, −0.02)", "band_gap_with_spin_orbit_eV": 4.63, "least_direct_gap_with_spin_orbit_eV": 4.72}, "ground_state": {"method": "r²SCAN", "program": "dft", "energy_above_hull_meV_per_atom": 33, "band_gap_eV": 3.93, "band_gap_with_spin_orbit_eV": 3.82, "magnetic_order": "none"}, "run_times": {"this_property": ["HSE06 single point with band energies, 2 runs (12 atoms): 7 s (24 k-points, bands at 4 k-points) and 8 s (36 k-points, bands at 6 k-points) on 16 vCPUs (Intel Xeon).", "HSE06+SOC single point with band energies (12 atoms, 24 k-points, bands at 4 k-points): 29 s on 16 vCPUs (AMD EPYC).", "Together these used 12 vCPU-minutes."]}}